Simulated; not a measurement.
{"formula": "PbCO3", "space_group": "Pnma", "property": "relaxed structure and ground state", "method": {"name": "r²SCAN", "program": "VASP 6.6.1", "in_general": "The crystal is relaxed with density functional theory in VASP, a plane-wave PAW code, using r²SCAN, a meta-GGA functional, with spin. DFT starts from a learned potential's guess (PET-MAD or PET-OMat) where that lies near the starting structure, and from the starting structure too where the guess goes far. A few collinear magnetic orders are tried wherever a moment survives, and the relaxation keeps the starting symmetry unless such an order lowers it. All this is at 0 K, for perfectly ordered crystals, without zero-point energy, spin–orbit coupling, a Hubbard U or long-range dispersion forces. VASP gives the energies, forces and stresses, and our own optimiser moves the atoms and the cell, with the stress corrected for the finite cutoff.", "caveats": ["Spin–orbit coupling, which is left out, may narrow this gap. In our tests on 186 insulators with lead, pooled over methods from PBE and r²SCAN to hybrids and G₀W₀, it took 0.3 eV off the gap in the median, and up to 1.4."]}, "structure": {"cell": {"a": 6.107, "b": 5.19, "c": 8.52}, "sites": [["Pb", "4c", 0.2458, 0.25, 0.083], ["C", "4c", 0.0887, 0.25, 0.7385], ["O", "4c", 0.0975, 0.25, 0.5873], ["O", "8d", 0.0905, 0.035, 0.8143]], "relaxed_in": "r²SCAN", "starting_structure": "a measured one from the Crystallography Open Database", "before_relaxation": {"space_group": "Pnma", "cell": {"a": 6.141, "b": 5.179, "c": 8.492}, "sites": [["Pb", "4c", 0.2456, 0.25, 0.083], ["C", "4c", 0.0872, 0.25, 0.7378], ["O", "4c", 0.0965, 0.25, 0.587], ["O", "8d", 0.0889, 0.0356, 0.814]]}}, "values": {"volume_Å3_per_atom": 13.5, "density_g_per_cm3": 6.57, "formation_energy_eV_per_atom": -1.492, "cohesive_energy_eV_per_atom": 5.26, "band_gap_eV": 3.82, "least_direct_gap_eV": 3.9, "magnetic_order": "none"}, "measured": ["Measured at an unlisted temperature: a = 6.141 Å, b = 5.179 Å and c = 8.492 Å (Chevrier et al., Zeitschrift für Kristallographie, 1992; COD 9008411). The relaxed volume is the same. In the measured cell, the relaxed fractional coordinates put every atom within 0.02 Å of its measured place."], "notes_on_the_results": {"notes": ["Relaxed PbCO₃: space group Pnma, 20 atoms in the primitive cell, 13.50 Å³ per atom, 6.57 g/cm³", "Neighbours: Pb has 9 O at 2.59 to 2.77 Å. C has 3 O at 1.29 Å. O1 has 1 C at 1.29 Å and 3 Pb (1 at 2.59 and 2 at 2.77 Å). O2 has 1 C at 1.29 Å and 3 Pb (1 at 2.66, 1 at 2.68 and 1 at 2.72 Å). The shortest Pb–C distance is 3.08 Å.", "Formation energy: −1.492 eV per atom, from fcc Pb (space group Fm-3m), graphite (space group P6_3/mmc) and O₂ molecules.", "Cohesive energy: 5.26 eV per atom, from free atoms. The elements' own are Pb 2.81, C 7.61, O 2.81. These all leave out spin–orbit coupling, which usually lowers a free atom's energy more than a bound one's, and so would probably lower the crystal's cohesive energy by up to about 0.29 eV per atom.", "Magnetism: no moments survive from a start with parallel spins.", "Band gap (r²SCAN): 3.82 eV, indirect, from a point near k = (0, 0.23, 0) to Γ. At their nearest, the two edges' k-points lie 0.28 Å⁻¹ apart. The least direct gap is 3.90 eV, at Γ. Spin–orbit coupling, which is left out, may narrow this gap. In our tests on 186 insulators with lead, pooled over methods from PBE and r²SCAN to hybrids and G₀W₀, it took 0.3 eV off the gap in the median, and up to 1.4. Here k is in the reciprocal axes of the conventional cell."]}, "run_times": {"this_calculation": ["VASP, r²SCAN single point (20 atoms, 24 k-points, spin-polarised, light settings): 4.4 min on 4 vCPUs (AMD EPYC).", "The learned potential PET-OMat, finite-difference Hessian to precondition DFT's relaxation, 2 runs (20 atoms): 10 s each on 4 vCPUs (AMD EPYC).", "VASP, r²SCAN relaxation, 2 runs (20 atoms): 4.8 min (24 k-points, 4 steps) and 7.7 min (72 k-points, 3 steps) on 16 vCPUs (AMD EPYC).", "VASP, r²SCAN single point with band energies (20 atoms, 36 k-points, bands at 84 k-points): 6.4 min on 16 vCPUs (AMD EPYC).", "Together these used 5.4 vCPU-hours."]}}